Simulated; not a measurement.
{"formula": "Na3Pu2Cl8", "space_group": "C2/m", "property": "band gap", "method": {"name": "HSE06, without phonons or spin–orbit coupling", "program": "dft", "known_error": "We have no test on such magnets, and in our tests on four magnetic dioxides of actinides HSE06 missed the measured gap by 0.3 eV on average."}, "notes": ["The least direct gap is taken within one spin.", "Spin–orbit coupling, which is left out, splits a partly filled f shell, and may change this gap markedly.", "Coordinates of k are in the reciprocal axes of the conventional cell.", "The remaining notes are on the crystal's structure and ground state.", "A partly filled 5f shell has several states in r²SCAN, and a calculation can end in one that is up to 0.1 eV per atom above the lowest, with another gap and another ranking of the magnetic orders. In our tests, r²SCAN put plutonium's dihalides, Pu₂Cl₅ and Pu₂Br₅ 50 to 150 meV per atom below mixtures of the metal and the trihalide. That is doubtful, since a study of the phase diagram of Pu and PuCl₃ found no lower chloride (Los Alamos report LADC-5728).", "r²SCAN puts the filled 5f levels of plutonium too high and the empty ones too low, so the real gap may be much wider than r²SCAN's, as it was by 1.5 to 2 eV in our tests of three dioxides.", "r²SCAN+rVV10 can choose the wrong magnetic order, or give one to a crystal that really has none."], "caution": "The crystal's structure or ground state is in some doubt; see the notes after the results.", "structure": {"cell": {"a": 14.262, "b": 8.369, "c": 6.357, "beta": 110.16}, "sites": [["Na", "2a", 0, 0, 0], ["Na", "4h", 0, 0.257, 0.5], ["Pu", "4i", 0.2623, 0, 0.5535], ["Cl", "4i", 0.1147, 0, 0.7414], ["Cl", "4i", 0.3736, 0, 0.2764], ["Cl", "8j", 0.1305, 0.2252, 0.257]], "relaxed_in": "r²SCAN+rVV10", "starting_structure": "a calculated one from the Alexandria database"}, "values": {"band_gap_eV": 0.53, "gap_type": "indirect, but nearly direct", "least_direct_gap_eV": 0.54, "least_direct_gap_at": "zone-boundary point k = (0.5, 0.5, 0)", "band_gap_with_spin_orbit_eV": null}, "ground_state": {"method": "r²SCAN+rVV10", "program": "dft", "energy_above_hull_meV_per_atom": 98, "band_gap_eV": 0.15, "band_gap_with_spin_orbit_eV": 0.13, "magnetic_order": "ferromagnetic", "kind_of_order_is_decided_in_this_method": false}, "notes_on_the_results": {"notes": ["Both edges belong to the majority spin.", "HSE06 with spin–orbit coupling isn't set up here for magnets. The change that the coupling makes in r²SCAN+rVV10 would leave a gap of 0.50 eV, but what it does to this partly filled shell there needn't hold in HSE06.", "The remaining notes are on the crystal's structure and ground state.", "The ground state's moments on plutonium are the spins alone, without the orbital moments that spin–orbit coupling brings. The real moments on plutonium, and their order, may be quite different, or they may vanish.", "The magnetic order is undecided, since an order that lay near or below parallel spins in rougher runs has no final run on this structure.", "A distortion to a lower symmetry strains the crystal by up to 0.4% and shifts atoms by up to 0.04 Å, which is averaged out in the structure that is given."]}, "run_times": {"this_property": ["HSE06 single point with band energies, 3 runs (13 atoms, 24 k-points, spin-polarised): from 8.4 min to 12 min (both of those: bands at 8 k-points) on 16 vCPUs (Intel Xeon), summing to 32 min.", "PBEsol+U single point, 2 runs (13 atoms, 8 k-points, spin-polarised): 18 to 43 s each on 4 vCPUs (Intel Xeon).", "PBEsol+U search for the lowest filling of the orbitals (13 atoms, 8 k-points, spin-polarised, light settings): 59 s on 4 vCPUs (Intel Xeon).", "Together these used 8.5 vCPU-hours."]}}